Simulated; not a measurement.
{"formula": "K3GeSe3", "space_group": "C2/m", "property": "dielectric response", "method": {"name": "r²SCAN perturbation theory for the field, and r²SCAN+rVV10 finite displacements for the vibrations, at 0 K", "program": "dft", "known_error": "In our tests against measurements, in r²SCAN, electronic permittivities of main-group and closed-shell compounds were typically 4% too high (65 crystals), and static ones under 20 were 4% off (85, mostly measured at room temperature)."}, "notes": ["The indices and the reflectance, at normal incidence, hold well below the gap and above the vibrations, and the polarisability is by Clausius and Mossotti's relation. A single permittivity is a mean over directions, and the single index and the reflectance follow from the mean electronic permittivity. The principal indices are listed lowest first, and the birefringence is their spread.", "Tensors have x along a and y in the plane of a and b, and a Born tensor is that of the atom at its site's listed position, with a row for each direction of the field. An element's sites are numbered in the structure's order.", "The listed frequencies are harmonic, at Γ and transverse, with each degenerate set given once. Stability away from Γ wasn't calculated.", "The remaining notes are on the crystal's structure and ground state.", "The gap in r²SCAN+rVV10 is typically 20 to 30% too narrow, by our tests."], "caution": "The crystal's structure or ground state is in some doubt; see the notes after the results.", "structure": {"cell": {"a": 9.008, "b": 12.758, "c": 8.384, "beta": 116.49}, "sites": [["K", "4e", 0.25, 0.25, 0], ["K", "4h", 0, 0.1617, 0.5], ["K", "4i", 0.2887, 0, 0.3189], ["Ge", "4i", 0.3835, 0, 0.8483], ["Se", "4i", 0.1286, 0, 0.8673], ["Se", "8j", 0.0986, 0.3484, 0.3032]], "relaxed_in": "r²SCAN+rVV10", "starting_structure": "a calculated one from the Materials Project"}, "values": {"static_permittivity": 7.89, "electronic_permittivity": 4.11, "ionic_permittivity": 3.78, "refractive_index": 2.03, "principal_refractive_indices": [2.013, 2.023, 2.046], "birefringence": 0.032, "reflectance_below_the_gap": 0.115, "electronic_polarisability_Å3_per_formula_unit": 26.2, "static_permittivity_tensor": [[7.88, 0, -1.14], [0, 7.68, 0], [-1.14, 0, 8.13]], "electronic_permittivity_tensor": [[4.13, 0, -0.05], [0, 4.05, 0], [-0.05, 0, 4.15]], "born_charges_e": [{"site": "K1", "mean": 1.09, "tensor": [[1.05, -0.33, 0], [-0.39, 1.32, 0.01], [-0.02, 0.1, 0.89]]}, {"site": "K2", "mean": 1.19, "tensor": [[1.04, 0, 0.17], [0, 1.25, 0], [0.08, 0, 1.28]]}, {"site": "K3", "mean": 1.19, "tensor": [[1.37, 0, -0.09], [0, 0.88, 0], [-0.11, 0, 1.32]]}, {"site": "Ge", "mean": 1.96, "tensor": [[2.1, 0, -0.12], [0, 2.12, 0], [-0.3, 0, 1.65]]}, {"site": "Se1", "mean": -1.79, "tensor": [[-2.6, 0, -0.26], [0, -1.31, 0], [-0.26, 0, -1.44]]}, {"site": "Se2", "mean": -1.82, "tensor": [[-1.48, -0.34, 0.15], [-0.35, -2.13, 0.55], [0.31, 0.73, -1.85]]}], "infrared_active_frequencies_cm-1": [54, 56, 67, 78, 82, 89, 94, 101, 102, 105, 113, 115, 117, 128, 130, 150, 150, 159, 216, 271, 281], "permittivity_that_each_adds": [0.0, 0.66, 0.11, 0.0, 0.0, 0.17, 0.56, 0.0, 0.12, 0.05, 0.5, 0.02, 0.19, 0.18, 0.27, 0.09, 0.16, 0.25, 0.11, 0.17, 0.15], "other_optical_frequencies_cm-1": [50, 70, 70, 80, 87, 93, 97, 99, 109, 120, 122, 135, 136, 156, 188, 274, 276, 299], "highest_polar_longitudinal_frequency_cm-1": 298}, "ground_state": {"method": "r²SCAN+rVV10", "program": "dft", "energy_above_hull_meV_per_atom": 0, "magnetic_order": "none"}, "notes_on_the_results": {"notes": ["Of the 3.78 that the ions add to the mean permittivity, 0.66 comes from the vibration at 56 cm⁻¹ (kinetic energy 89% K), 0.56 from that at 94 cm⁻¹ (86% K and 12% Se) and 0.50 from that at 113 cm⁻¹ (75% K and 24% Se). The polar vibrations' mean frequency, weighted by what each adds and taken over inverse squares, is 92 cm⁻¹.", "The lowest optical vibration's kinetic energy is 85% Se, and the highest one's 81% Ge and 19% Se.", "The structure's symmetry forbids piezoelectricity.", "The remaining notes are on the crystal's structure and ground state.", "Learned potentials relaxed some other structures of this formula and put them higher, and DFT didn't calculate them, so one may still be lower."]}, "run_times": {"this_property": ["r²SCAN+rVV10 finite-difference Γ-point phonons with their ground state (14 atoms, 36 k-points): 1.8 min on 16 vCPUs (AMD EPYC).", "r²SCAN DFPT permittivity and Born charges with their ground state (14 atoms, 36 k-points, further k-points of its own for the field's response): 30 s on 16 vCPUs (AMD EPYC).", "Together these used 37 vCPU-minutes."]}}